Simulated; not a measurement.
{"formula": "SrF2", "space_group": "P6_3/mmc", "property": "orbital make-up of the electronic states", "method": {"name": "r²SCAN, with Löwdin's projections of the states", "program": "our DFT code", "known_error": "In our tests on 61 crystals, our DFT code and VASP agreed within 0.05 eV on a centre and 1 point on a share nine times in ten, but another choice of orbitals often changes a share by 10 to 60% of itself, and typically moves a centre by 0.1 eV, or by 0.3 for an early metal's d and 0.7 for a metal's p."}, "notes": ["Our DFT code projects the states on free atoms' orbitals, made orthogonal by Löwdin's method, and our own script averages over energy, so counts and shares are approximate.", "A shell's centre is the mean energy of the middle 80% of its filled states, over all its element's atoms, and its marks are the means around their 10% and 90% points. Its count includes its share of the bonds, so a formally empty shell has one too.", "What a shell has below the lowest energy that is counted, as in the 2s bands of N, O and F, is left out, so its count can be short.", "Energies are from the valence-band top, and states are counted down to −12 eV. A shell may have gaps between its marks, so its centre is a mean and needn't be a level. Weight in a distant band can pull a mark far out, and the centre too.", "The shares of the highest filled and the lowest empty state are means over any states that are degenerate with them. Those within 0.3 eV can differ, since a flatter band nearby can outweigh that state.", "The empty d shell of Sr is projected on for the shares, and not for the counts.", "The d shell of Sr is wide enough to take in part of the neighbours' states, so its weight in the filled states can be too high.", "The remaining notes are on the crystal's structure and ground state.", "A real form can lie above another if it is made at high pressure or temperature. DFT can also misrank two forms, as r²SCAN puts rutile above anatase, and hcp Co above bcc.", "The gap of a halide in r²SCAN is typically 25 to 35% too narrow, by our tests."], "caution": "Some of these results are doubtful; see the notes after them.", "values": {"filled_shells": {"F 2p": {"electrons_per_atom": 5.8, "centre_eV": -1.63, "lower_mark_eV": -2.7, "upper_mark_eV": -0.6}}, "shares_within_0.3_eV_of_the_valence_band_top_percent": {"F 2p": 99, "Sr 4d": 1, "the rest": 1}, "shares_within_0.3_eV_of_the_conduction_band_bottom_percent": {"Sr 4d": 27, "F 2p": 1, "the rest": 71}, "shares_of_the_highest_filled_state_percent": {"F 2p": 100}, "shares_of_the_lowest_empty_state_percent": {"Sr 4d": 25, "the rest": 75}}, "structure": {"cell": {"a": 4.125, "c": 5.694}, "sites": [["Sr", "2c", "1/3", "2/3", 0.25], ["F", "2a", 0, 0, 0], ["F", "2d", "1/3", "2/3", 0.75]], "relaxed_in": "r²SCAN", "starting_structure": "a calculated one from the Materials Project"}, "ground_state": {"method": "r²SCAN", "program": "our DFT code", "energy_above_hull_meV_per_atom": 139, "magnetic_order": "none"}, "notes_on_the_results": {"notes": ["The rest of the states lies in shells that aren't named, such as most elements' outer s, or in no orbital, as between the atoms. At the conduction-band bottom it is so large that the named shells are a poor description. Most metals' empty p shells aren't projected on, so their neighbours' counts and shares take in part of that weight.", "The remaining notes are on the crystal's structure and ground state.", "The crystal lies 139 meV per atom above another structure of this formula, a measured one (COD 9009043) in space group Fm-3m."]}, "run_times": {"this_property": ["Our DFT code, r²SCAN single point with density of states, 2 runs (6 atoms, 245 k-points, 2,560-point k-mesh for the density of states): 11 to 12 s each on 4 vCPUs (AMD EPYC).", "Of these, the runs added for the analysis of the shells (methods run: r²SCAN) used 44 vCPU-seconds.", "Of these, the runs added for the analysis of the band edges (methods run: r²SCAN) used 48 vCPU-seconds.", "A calculation may also rest on runs that weren't added for it."]}}